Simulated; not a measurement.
{"material": "ZrO2 with Lu on 6.25% of the cation sites and compensating vacancies on 1.56% of the O sites, as a (111) film at 0% biaxial strain", "wanted": "its permittivity, stiffness and piezoelectric constants", "series": ["ZrO2 with 2 X on cation sites and 1 anion vacancy, in a cell of 32 formula units, as a (111) film at 0% strain: the element X changes", "Fluorite oxides with 2 Lu on cation sites and 1 anion vacancy, in a cell of 32 formula units, as a (111) film at 0% strain: the host changes", "ZrO2 with 2 Lu on cation sites and 1 anion vacancy, in a cell of 32 formula units, as a (111) film: the strain changes"], "method": "Plane-wave PAW DFT in our DFT code, at 0 K, in a neutral periodic cell of 32 formula units, Zr30Lu2O63, with a smooth cutoff centred at 570 eV (510 in HSE06). Structures were searched with the learned potential PET-MAD, and relaxed on the forces of r²SCAN+rVV10. The cations are in one fixed quasi-random arrangement. Vacancies and guest anions are on the lowest sites that a search of each stress-free phase found. The search for the tetragonal phase leans against forms in which Hf and Zr lose their eighth bond, so such a form can lie lower. The film is a bulk cell with no surfaces, whose plane is held at this strain from the same composition's stress-free polar phase (positive is tensile). It can stretch and shear out of that plane. The other phases are clamped to that plane, each in the lowest of the orientations that fit it best. One that wasn't found may last in an orientation that fits less well. Values in r²SCAN, PBEsol and LDA are each relaxed again in that functional, on its own lattice. Gaps are between the last filled and the first empty level on four k-points that include Γ, after a search for lower electronic states, and HSE06's are on the r²SCAN+rVV10 structures. Optical permittivities and Born charges are by perturbation theory, on k-points that our DFT code refines. The ions' harmonic response, the stiffness and the Berry phases are by finite differences on the k-point (¼, ¼, ¼).", "definitions": "Permittivities are relative and at fixed strain, stiffnesses are at fixed field, and piezoelectric constants are the proper ones. All are those of one domain, with no part from moving walls, hopping defects or a change of phase. Axes 1, 2 and 3 are x, y and z, which lie along or near each cell's a, b and c. In the polar phase a is the long axis, and c points along the polarisation as counted from the fluorite structure. The tetragonal phase has a cell like the fluorite's, and its fourfold axis is that of its largest shift, which is usually a. d33f is along the normal of the film, with the plane across it clamped. A mean is a third of the trace. Stiffnesses are the slopes of the stress in the strained state, and C13 is that of σ3. The effective polar frequency is that at which one vibration with all the Born charges' strength would give the ions' part of the permittivity. The shifts are means along axis 3, for a field or a strain along it, and linearity is tested only there. Coordinations are Hoppe's effective ones.", "known_errors": ["Mean errors of r²SCAN+rVV10 against measurements at room temperature, with marks that were set beforehand: monoclinic and polar fluorites' static permittivity, 17% on 4 values (mark 25%); bulk yttria-stabilised zirconia's static permittivity, 21% on 4 values (mark 20%) and 44% on 1 change with doping, which misses; doped tetragonal and cubic films' static permittivity, 41% on 6 values (mark 25%), which misses; yttria-stabilised zirconia's optical permittivity, 9% on 1 value (mark 10%).", "For HfO2 and its alloys alone, the sizes were off by these amounts: static permittivity −31 to +145% (8 values).", "For ZrO2 and its alloys alone, the sizes were off by these amounts: static permittivity −11 to +27% (6 values); optical permittivity +9% (1 value).", "Laboratories differ by up to about half on these permittivities. Stiffnesses, piezoelectric constants, strained films and uncompensated vacancies weren't checked against measurements.", "Against denser k-meshes, in one or two doped cells, the semilocal permittivities, stiffnesses and e33 moved by 0.2% at most, and the shears' e by under 2%, but the one k-point splits tetragonal HfO2's two equal principal values by up to 6%.", "In 16 polar cells VASP, along our DFT code's patterns of shifts, differed on average by 2.9% in the ions' part of ε33, 3.7% in e33 and 0.6% in C33.", "In 3 doped hafnias, the standard deviation between two or three quasi-random arrangements was 0 to 2% in the monoclinic phase's mean static permittivity, 1 to 5% in the polar one's, 18 to 39% in the tetragonal one's and 7 to 43% in e33.", "In 5 doped zirconias, the standard deviation between two or three quasi-random arrangements was 0 to 1% in the monoclinic phase's mean static permittivity, 1 to 10% in the polar one's, 2 to 7% in the tetragonal one's and 3 to 32% in e33."], "phases": {"polar orthorhombic (Pca2₁)": {"mean_static_permittivity": {"r²SCAN+rVV10": 24.9, "r²SCAN": 25.6, "PBEsol": 26.2, "LDA": 24.6}, "static_permittivity_normal_to_the_film": {"r²SCAN+rVV10": 24.6, "r²SCAN": 25.3, "PBEsol": 25.8, "LDA": 24.4}, "static_permittivity_11_22_33": {"r²SCAN+rVV10": [21.0, 26.1, 27.5], "r²SCAN": [21.5, 27.2, 28.3], "PBEsol": [22.2, 28.0, 28.2], "LDA": [20.9, 26.1, 26.8]}, "mean_optical_permittivity": {"r²SCAN+rVV10": 4.98, "r²SCAN": 4.95, "PBEsol": 5.43, "LDA": 5.41}, "e33_C_per_m2": {"r²SCAN+rVV10": -1.36, "r²SCAN": -1.17, "PBEsol": -1.26, "LDA": -1.48}, "e31_C_per_m2": {"r²SCAN+rVV10": -1.23, "r²SCAN": -1.48, "PBEsol": -1.15, "LDA": -0.74}, "e32_C_per_m2": {"r²SCAN+rVV10": -1.7, "r²SCAN": -1.66, "PBEsol": -1.58, "LDA": -1.54}, "e15_C_per_m2": {"r²SCAN+rVV10": -0.17, "r²SCAN": -0.22, "PBEsol": -0.18, "LDA": -0.09}, "e24_C_per_m2": {"r²SCAN+rVV10": 0.72, "r²SCAN": 0.72, "PBEsol": 0.77, "LDA": 0.78}, "d33f_pm_per_V": {"r²SCAN+rVV10": -1.63, "r²SCAN": -1.7, "PBEsol": -1.46, "LDA": -1.13}, "C11_C22_C33_GPa": {"r²SCAN+rVV10": [362, 378, 375], "r²SCAN": [343, 377, 378], "PBEsol": [351, 365, 363], "LDA": [384, 384, 377]}, "C23_C13_C12_GPa": {"r²SCAN+rVV10": [127, 113, 147], "r²SCAN": [127, 105, 137], "PBEsol": [126, 114, 145], "LDA": [135, 131, 165]}, "C44_C55_C66_GPa": {"r²SCAN+rVV10": [81, 79, 113], "r²SCAN": [80, 74, 108], "PBEsol": [76, 74, 108], "LDA": [80, 82, 116]}, "gap_eV": {"r²SCAN+rVV10": 3.73, "r²SCAN": 3.81, "PBEsol": 3.34, "LDA": 3.31, "HSE06": 4.85}, "lattice_constants_A": {"r²SCAN+rVV10": [5.27, 5.07, 5.112], "r²SCAN": [5.285, 5.082, 5.126], "PBEsol": [5.256, 5.06, 5.101], "LDA": [5.211, 5.025, 5.061]}, "what_explains_them_in_r²SCAN+rVV10": {"volume_per_cation_site_A3": 34.15, "density_g_per_cm3": 6.221, "by_element": {"Lu": {"coordination": 6.3, "bond_A": 2.219, "bader_charge_e": 2.21, "mean_born_charge_e": 3.87, "shift_against_O_pm_per_MV_per_cm": 1.12, "shift_against_O_pm_per_percent_of_strain": -1.46}, "Zr": {"coordination": 6.7, "bond_A": 2.144, "bader_charge_e": 2.69, "mean_born_charge_e": 5.34, "shift_against_O_pm_per_MV_per_cm": 0.95, "shift_against_O_pm_per_percent_of_strain": -1.04}, "O": {"coordination": 3.4, "bond_A": 2.146, "bader_charge_e": -1.35, "mean_born_charge_e": -2.67}}, "mean_stress_in_the_plane_GPa": 0.1, "anions'_mean_polar_shift_A": 0.271, "vacancies'_and_guest_anions'_sites": [{"what": "anion vacancy", "bonded_sites": ["Lu", "Zr", "Zr"], "nearest_dopant_A": 2.0}], "effective_polar_frequency_per_cm": 301, "ions'_part_of_the_permittivity_33": {"linear": 22.6, "between fields of ±1 MV/cm": 22.6}, "with_the_ions_clamped": {"e33_C_per_m2": 0.62, "C33_GPa": 417}, "ions'_part_of_e33_C_per_m2": {"linear": -1.98, "between strains of ±0.5%": -1.98}}}, "tetragonal (P4₂/nmc)": {"orientation": "It has its fourfold axis at about 55° to the film's normal.", "mean_static_permittivity": {"r²SCAN+rVV10": 40.8, "r²SCAN": 45.2, "PBEsol": 43.3, "LDA": 36.6}, "static_permittivity_normal_to_the_film": {"r²SCAN+rVV10": 39.6, "r²SCAN": 43.7, "PBEsol": 41.5, "LDA": 34.6}, "static_permittivity's_principal_values": {"r²SCAN+rVV10": [20.2, 50.7, 51.4], "r²SCAN": [20.0, 57.3, 58.2], "PBEsol": [21.7, 53.9, 54.4], "LDA": [22.2, 43.1, 44.5]}, "mean_optical_permittivity": {"r²SCAN+rVV10": 5.03, "r²SCAN": 5.0, "PBEsol": 5.5, "LDA": 5.51}, "gap_eV": {"r²SCAN+rVV10": 4.38, "r²SCAN": 4.43, "PBEsol": 3.84, "LDA": 3.75, "HSE06": 5.59}, "lattice_constants_A": {"r²SCAN+rVV10": [5.197, 5.089, 5.098], "r²SCAN": [5.218, 5.1, 5.108], "PBEsol": [5.178, 5.077, 5.086], "LDA": [5.12, 5.04, 5.049]}, "share_of_Hf_and_Zr_with_eight_bonds_of_those_that_vacancies_allow": {"r²SCAN+rVV10": 0.99, "r²SCAN": 0.99, "PBEsol": 0.99, "LDA": 0.99}, "what_explains_them_in_r²SCAN+rVV10": {"angles_deg": [89.9, 91.0, 90.7], "volume_per_cation_site_A3": 33.69, "density_g_per_cm3": 6.306, "by_element": {"Lu": {"coordination": 7.5, "bond_A": 2.282, "bader_charge_e": 2.24, "mean_born_charge_e": 3.96, "shift_against_O_pm_per_MV_per_cm": 1.71}, "Zr": {"coordination": 6.7, "bond_A": 2.156, "bader_charge_e": 2.69, "mean_born_charge_e": 5.41, "shift_against_O_pm_per_MV_per_cm": 1.83}, "O": {"coordination": 3.4, "bond_A": 2.163, "bader_charge_e": -1.35, "mean_born_charge_e": -2.7}}, "mean_stress_in_the_plane_GPa": 0.6, "anions'_mean_tetragonal_shift_along_a_b_c_A": [0.23, 0.0, 0.04], "vacancies'_and_guest_anions'_sites": [{"what": "anion vacancy", "bonded_sites": ["Zr", "Zr", "Zr", "Zr"], "nearest_dopant_A": 4.0}], "effective_polar_frequency_per_cm": 226, "ions'_part_of_the_permittivity_33": {"linear": 45.9, "between fields of ±1 MV/cm": 46.0}}}, "monoclinic (P2₁/c)": {"not_found": "It relaxed to a structure nearer to the tetragonal phase. It ended 0.11 Å rms from the pure tetragonal phase, with 0 atoms over 0.7 Å from its sites, and 6% of the way to the monoclinic phase."}}, "r²SCAN+rVV10_structure_of_the_polar_phase": {"cell_A": [[10.541, -0.001, 0.013], [-0.008, 10.141, 0.013], [-0.008, -0.001, 10.225]], "fractional_positions": {"Lu": "0.9865 0.9942 0.9977; 0.7699 0.4797 0.7408", "Zr": "0.9846 0.9910 0.5022; 0.0155 0.7567 0.7517; 0.0172 0.7588 0.2501; 0.9835 0.4918 0.9994; 0.9855 0.4915 0.4975; 0.0160 0.2571 0.7512; 0.0164 0.2591 0.2488; 0.7652 0.9883 0.7483; 0.7677 0.9947 0.2539; 0.7418 0.7678 0.0172; 0.7358 0.7583 0.4991; 0.7656 0.4918 0.2510; 0.7359 0.2579 0.0016; 0.7347 0.2553 0.4974; 0.4849 0.9922 0.9966; 0.4840 0.9948 0.4966; 0.4979 0.7636 0.7405; 0.5136 0.7586 0.2488; 0.4869 0.4907 0.0030; 0.4873 0.4886 0.5033; 0.5161 0.2574 0.7514; 0.5149 0.2589 0.2495; 0.2598 0.9936 0.7499; 0.2650 0.9922 0.2478; 0.2343 0.7579 0.0001; 0.2325 0.7581 0.4985; 0.2669 0.4892 0.7511; 0.2667 0.4918 0.2517; 0.2332 0.2608 0.0037; 0.2341 0.2578 0.4998", "O": "0.8587 0.8514 0.8744; 0.8833 0.8525 0.6257; 0.8671 0.8567 0.3772; 0.8807 0.8544 0.1318; 0.9230 0.5975 0.8262; 0.8221 0.5915 0.5605; 0.9351 0.5897 0.3164; 0.8144 0.5907 0.0684; 0.8722 0.3465 0.8766; 0.8863 0.3518 0.6213; 0.8649 0.3566 0.3737; 0.8845 0.3603 0.1258; 0.9313 0.0869 0.8060; 0.8129 0.0849 0.5663; 0.9335 0.0925 0.3237; 0.8144 0.0954 0.0784; 0.6153 0.8608 0.8733; 0.6296 0.8910 0.6243; 0.6143 0.8917 0.3747; 0.6338 0.8999 0.1260; 0.5811 0.6472 0.5934; 0.6830 0.6607 0.3208; 0.5730 0.6583 0.0704; 0.6167 0.3941 0.8749; 0.6308 0.3830 0.6197; 0.6159 0.3946 0.3733; 0.6346 0.3926 0.1255; 0.6789 0.1500 0.8270; 0.5665 0.1551 0.5725; 0.6801 0.1592 0.3218; 0.5635 0.1604 0.0695; 0.3608 0.8579 0.8712; 0.3794 0.8597 0.6191; 0.3640 0.8562 0.3710; 0.3877 0.8571 0.1205; 0.4443 0.5929 0.8260; 0.3261 0.5975 0.5784; 0.4347 0.5933 0.3272; 0.3211 0.5932 0.0750; 0.3676 0.3568 0.8753; 0.3847 0.3562 0.6256; 0.3671 0.3576 0.3765; 0.3834 0.3567 0.1264; 0.4342 0.0858 0.8169; 0.3158 0.0918 0.5702; 0.4331 0.0914 0.3198; 0.3187 0.0896 0.0676; 0.1175 0.8881 0.8703; 0.1330 0.8932 0.6226; 0.1152 0.8940 0.3746; 0.1389 0.8893 0.1266; 0.1840 0.6543 0.8220; 0.0703 0.6566 0.5728; 0.1829 0.6575 0.3236; 0.0662 0.6603 0.0696; 0.1175 0.3952 0.8752; 0.1365 0.3942 0.6253; 0.1168 0.3930 0.3744; 0.1354 0.4003 0.1257; 0.1822 0.1590 0.8243; 0.0676 0.1591 0.5700; 0.1848 0.1596 0.3203; 0.0713 0.1680 0.0751"}}, "run_times": ["one phase's search with PET-MAD, and its r²SCAN+rVV10 relaxations in our DFT code, 6 runs (95 atoms): 567 to 1,970 s each on 4 vCPUs (AMD EPYC).", "one phase's r²SCAN+rVV10 relaxations in our DFT code as a clamped film, with starts and steps from PET-MAD, 3 runs (95 atoms): 181 to 492 s each on 4 vCPUs (AMD EPYC).", "r²SCAN+rVV10 relaxations and responses to fields and strains, for 2 phases, in our DFT code (95 atoms): 3,744 s on 16 vCPUs (Intel Xeon Platinum 8488C).", "the phases relaxed again in r²SCAN, in our DFT code, with steps from PET-MAD (95 atoms): 212 s on 8 vCPUs (Intel Xeon).", "r²SCAN relaxations and responses to fields and strains, for 2 phases, in our DFT code (95 atoms): 1,364 s on 16 vCPUs (Intel Xeon).", "the phases relaxed again in PBEsol, in our DFT code, with steps from PET-MAD (95 atoms): 157 s on 8 vCPUs (Intel Xeon).", "PBEsol relaxations and responses to fields and strains, for 2 phases, in our DFT code (95 atoms): 2,823 s on 16 vCPUs (Intel Xeon).", "the phases relaxed again in LDA, in our DFT code, with steps from PET-MAD (95 atoms): 116 s on 8 vCPUs (AMD EPYC).", "LDA relaxations and responses to fields and strains, for 2 phases, in our DFT code (95 atoms): 901 s on 16 vCPUs (AMD EPYC).", "HSE06 single points in our DFT code, with a search for lower electronic states (95 atoms): 20 s on one H100."]}